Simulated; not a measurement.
{"formula": "TlAgO2", "space_group": "R-3m", "property": "optical response and colour of a metal", "method": {"name": "r²SCAN", "program": "dft", "known_error": "In our tests on 21 metals, its reflectance near 633 nm missed the measured one by 4 percentage points in the median, but by 19 to 28 in copper, TiN and AuAl₂, and in an earlier test by 38 in VN."}, "notes": ["The spectrum is that of independent particles, without local fields or spin–orbit coupling. The free electrons' damping isn't calculated, but taken as 0.1 eV. The transitions between bands are smeared by 0.1 eV, and their lifetimes, which would smooth peaks and dips, are left out.", "A reflectance is a flat surface's at normal incidence, and the colour is that of its mirror reflection in daylight. They and ε are means over polarisations. The film is free-standing and has that mean ε, and the sunlight is AM1.5G. The sphere is far smaller than the wavelength, and a value for a range is a mean over photon energy.", "r²SCAN puts the filled d bands of Ag too high, so any transitions from them begin too low, in a true metal by some tenths of an eV.", "The remaining notes are on the crystal's structure and ground state.", "r²SCAN puts Cu's and Ag's filled d levels too high, so such a compound's gap is typically 0.8 to 1.5 eV too narrow, and can close."], "caution": "Some of these results are doubtful; see the notes after them.", "structure": {"cell": {"a": 3.427, "c": 19.199}, "sites": [["Tl", "3a", 0, 0, 0], ["Ag", "3b", 0, 0, 0.5], ["O", "6c", 0, 0, 0.3921]], "relaxed_in": "r²SCAN", "starting_structure": "a calculated one from the Materials Cloud three-dimensional crystals database, as copied in the data set Massive Atomic Diversity"}, "values": {"unscreened_plasma_energy_of_free_electrons_eV": null, "polarisation_of_plasmon_and_onset": "none, as they are those of the mean ε", "lowest_plasmon_eV": null, "interband_onset_eV": 2.0, "reflectance_percent": {"450 nm": 22, "550 nm": 22, "633 nm": 21, "650 nm": 21}, "permittivity_at_633_nm": {"ε1": 7.4, "ε2": 0.82}, "interband_ε2": {"0.5 eV": 0.28, "0.75 eV": 0.45, "1 eV": 0.46, "1.25 eV": 0.37, "1.5 eV": 0.33, "2 eV": 0.99, "3 eV": 2.2, "5 eV": 7.8}, "colour_CIELAB": {"L*": 54, "a*": 0, "b*": 1, "C*": 1}, "sunlight_absorbed_by_an_opaque_piece_percent": 81, "daylight_through_a_10_nm_film_percent": 75, "width_of_hyperbolic_range_eV": 0.0, "absorption_of_a_small_sphere_in_water_um2_per_um3": {"400 to 700 nm": 4.1, "700 to 1350 nm": 0.73}, "mean_interband_ε2_from_800_to_2500_nm": 0.4}, "ground_state": {"method": "r²SCAN", "program": "dft", "energy_above_hull_meV_per_atom": 0, "magnetic_order": "none"}, "notes_on_the_results": {"notes": ["In this method it is a semimetal, whose few free carriers depend on how the Fermi level is smeared. Their plasma energy comes out about 1.2 eV, which is too rough to count as a value, and the plasmon gets none either.", "Up to 8 eV, the mean ε₂ of the transitions between bands has local peaks of 0.47 at 0.9 eV and 9.2 at 4.8 eV. It first reaches 1 at 2.00 eV.", "At 633 nm, depending on the polarisation, it reflects 23% across c and 18% along c, a contrast of 5 points.", "The absorption of a small sphere of it in water has no strong, clear peak between 0.5 and 5 eV, but rises to 56 μm² per μm³ by 5 eV. The sphere's plasmon needs ε₁ near −3.5 and a small ε₂.", "From 5.62 eV to 6.22 eV, ε₁ is negative for one polarisation and positive for another, and that is the widest of several such stretches. But to count as hyperbolic it has to be larger in size than ε₂ in both, and no such range is 0.05 eV wide. Within that stretch it comes nearest at 5.92 eV, where ε is 1.3 + 2.6i across c and −0.92 + 4.6i along c."]}, "run_times": {"this_property": ["r²SCAN single point with independent-particle optics (4 atoms, 1,323 k-points, 21 empty bands): 6.1 min on 4 vCPUs (AMD EPYC)."]}}